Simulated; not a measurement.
{"formula": "Y3Pt2Ga9", "space_group": "Immm", "property": "Seebeck coefficient against doping and temperature", "of": {"carriers": "electrons"}, "method": {"name": "Boltzmann equation at a constant relaxation time, on HSE06's bands with spin–orbit coupling, as our own script fitted them to its levels and r²SCAN's", "program": "The DFT code and BoltzTraP2 26.3.1", "known_error": "In our tests on five undoped semimetals at 300 K, it had the wrong sign in two, and missed the measured coefficients by 8 to 79 μV/K, while it gave another, Fe₂VAl, a false gap of about 1 eV. In later tests with the DFT code on ScAs and WSi₂, whose bands overlap by over 1 eV, it had the right signs, and missed their small coefficients by up to 7 μV/K. Our only test on a doped crystal whose bands overlap by over 0.1 eV in r²SCAN was Cu₃SbSe₄, which is really a semiconductor, and there it missed measured coefficients by up to 370 μV/K."}, "notes": ["Each mass is that of one parabolic band with as many electrons and the same conductivity or Seebeck coefficient. Those are of the electrons alone, and count the undoped crystal's own among them. The Seebeck mass is null where no such band was found.", "The values without an axis are for grains of all orientations side by side.", "While one sign of carrier conducts, the coefficient depends on how the relaxation time changes with energy, and not on its length. The second set of values has scattering in proportion to the density of states, which in doped crystals missed measurements by more, nearly always falling short, and sometimes had the wrong sign. Among undoped semimetals it had the measured sign in CoSi, NbP, NbAs, TaAs and ScAs, but on r²SCAN's bands not in Fe₂VAl.", "Doping only moves the Fermi level in the static crystal's bands, which is crude at 10²¹ per cm³. Phonon drag and polarons are left out, and whether the crystal can be so doped or so heated isn't calculated."], "caution": "Some of these results are doubtful; see the notes after them.", "structure": {"cell": {"a": 4.184, "b": 9.99, "c": 12.248}, "sites": [["Y", "2a", 0, 0, 0], ["Y", "4i", 0, 0, 0.3233], ["Pt", "4h", 0, 0.2287, 0.5], ["Ga", "2d", 0.5, 0, 0.5], ["Ga", "8l", 0, 0.2794, 0.1292], ["Ga", "8l", 0, 0.3748, 0.3312]], "relaxed_in": "r²SCAN", "starting_structure": "a calculated one from the Materials Project"}, "values": {"seebeck_coefficient_microvolt_per_K": null}, "ground_state": {"method": "r²SCAN", "program": "dft", "energy_above_hull_meV_per_atom": 11, "magnetic_order": "none"}, "notes_on_the_results": {"notes": ["The fit to HSE06's levels misses by more than our check allows. The interpolation misses further points by about 18 meV and puts a band edge 77 meV beyond every calculated level, which is more than our check allows. So the figures are only a guide, and aren't counted as this crystal's values.", "The bands are r²SCAN's, corrected by a fit to HSE06's own levels at 64 k-points. Near the edges the fit misses a point that is left out of it by about 35 meV, on average.", "The bands have an overlap of 1.82 eV, against an overlap of 1.54 eV in r²SCAN with spin–orbit coupling. A narrow gap or an overlap can change much with the method, and these results with it.", "Within 0.3 eV of their bottom, the conduction bands have minima at a point near k = (0.42, 0.1, 1) (4 valleys), at the zone-boundary point k = (0.5, 0, 0.5) (2 valleys, 0.07 eV higher) and at a point near k = (0.5, 0, 0) (2 valleys, 0.22 eV higher). Here k is in the reciprocal axes of the conventional cell. Valleys with a barrier of under 15 meV between them count as one.", "BoltzTraP2 interpolated the bands from 707 k-points that symmetry leaves distinct, and misses further points in and around the overlap by about 18 meV.", "If the real crystal has a gap, even HSE06 may leave it too narrow or closed, since the structure was relaxed without one, which can move the bonds that set it.", "The undoped crystal's own electrons and holes change the coefficient by 10 μV/K or more up to 10²¹ per cm³ at 300 K, up to 10²¹ at 600 K and up to 10²¹ at 900 K, and the second set's often at heavier doping and lower temperature too. Those values, of which some even have their sign reversed, hang on the overlap, and on giving electrons and holes the same relaxation time.", "The undoped values hang on the overlap, and the coefficient above all on the assumption that electrons and holes have the same relaxation time.", "The highest power factor is sought among the dopings of 10¹⁷ to 10²¹ per cm³ that give the coefficient the carriers' own sign, and leave the Fermi level within 0.5 eV of the overlap. At 300, 600 and 900 K it is still rising at one of those limits. At 300, 600 and 900 K its coefficient is under 100 μV/K in size, so the carriers' own conduction of heat would leave a poor thermoelectric."]}, "run_times": {"this_property": ["r²SCAN+SOC single point with band energies, 15 runs (14 atoms, 288 k-points): from 34 s (bands at 10 k-points) to 65 s (bands at 79 k-points) on 16 vCPUs (AMD EPYC), summing to 14 min.", "Gaussian-process model of a hybrid's correction to the bands, 5 runs: 1 to 2 s each on 4 vCPUs, summing to 9 s.", "HSE06+SOC single point with band energies, 9 runs (14 atoms, 24 k-points, bands at 6 k-points, light settings): 4.8 to 6.9 min each on 32 vCPUs (AMD EPYC), summing to 53 min.", "BoltzTraP2, band interpolation and Boltzmann transport (14 atoms, 16 bands, 707 irreducible k-points): 22 s on 4 vCPUs (AMD EPYC).", "BoltzTraP2, band interpolation and search for valleys (14 atoms, 16 bands, 707 irreducible k-points): 17 s on 4 vCPUs (AMD EPYC).", "Together these used 32 vCPU-hours."]}}